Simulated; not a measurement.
{"formula": "Mn5Pd6Sb", "space_group": "P2/m", "property": "altermagnetism and spin splitting", "method": {"name": "r²SCAN", "program": "dft", "known_error": "Its classing of a given order agreed with a second analysis for all 137 antiferromagnets in our tests, so it is as sure as the calculated order and structure."}, "notes": ["The values leave out spin–orbit coupling.", "The remaining notes are on the crystal's structure and ground state.", "r²SCAN can give a metal moments that are too large, or that the real one lacks, and can choose the wrong order.", "r²SCAN's large moments on Mn made several metals' volumes over 5% too large in our tests."], "values": {"is_altermagnet": false, "largest_spin_moment_within_a_sphere_μB": 4.16}, "structure": {"cell": {"a": 4.66, "b": 5.809, "c": 6.87, "beta": 96.35}, "sites": [["Mn", "1a", 0, 0, 0], ["Mn", "2m", 0.3341, 0, 0.6624], ["Mn", "2n", 0.336, 0.5, 0.6595], ["Pd", "2j", 0.5, 0.2436, 0], ["Pd", "4o", 0.1684, 0.2473, 0.3368], ["Sb", "1b", 0, 0.5, 0]], "relaxed_in": "r²SCAN", "starting_structure": "a calculated one from the Alexandria database"}, "ground_state": {"method": "r²SCAN", "program": "dft", "energy_above_hull_meV_per_atom": 43, "magnetic_order": "antiferromagnetic"}, "notes_on_the_results": {"notes": ["In the calculated order, spins are opposed in all of the Mn3–Mn3 pairs at 2.81 Å and in all of the Mn2–Mn2 pairs at 2.85 Å. An element's sites are numbered as they come in the structure. The real crystal's pattern can be another.", "It isn't an altermagnet, since a translation takes one spin's atoms to the other's, which makes the two spins' bands the same at every k-point. None of the orders that were searched is one."]}}